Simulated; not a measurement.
{"formula": "Ba2Mn3Sb2O2", "space_group": "I4/mmm", "property": "magnetocrystalline anisotropy and orbital moments", "method": {"name": "r²SCAN with spin–orbit coupling, in the projected form, by second variation, summed by tetrahedra", "program": "dft", "known_error": "On 20 ferromagnetic metals in our tests, given their measured structures and orders, it had the measured easy direction for 16 and the anisotropy constant within a factor of two for 10, but another order can reverse its sign. r²SCAN has no unique form for spins that can tilt. On 60 random magnets with small cells, in the DFT code but with smearing, older PAW data and coarser k-meshes, the spin–orbit part in its multicollinear form, which we trust less, differed from the projected form's by a median of 21%, and had the other sign for 6. In the projected form, second variation came within 10% of self-consistent runs for 56 of the 58 of those that had both."}, "notes": ["These values belong to the calculated collinear order, which may well not be the real one, and another order would have others.", "The anisotropy is for 0 K, and includes the dipolar energy. We haven't tested the orbital moments against measurements.", "The remaining notes are on the crystal's structure and ground state.", "r²SCAN can give a metal moments that are too large, or that the real one lacks, and can choose the wrong order.", "r²SCAN's large moments on Mn made several metals' volumes over 5% too large in our tests."], "caution": "The crystal's structure or ground state is in some doubt; see the notes after the results.", "values": {"anisotropy_constant_MJ_per_m3": 0.52, "anisotropy_energy_meV_per_magnetic_atom": 0.21, "easy_axis": "c", "hard_axis": "b", "direction_is_clear_of_the_k_point_error": true, "orbital_moments_μB": {"spins along c": {"Mn1": 0.002, "Mn2": 0.035, "Sb": 0.0}, "spins along a": {"Mn1": 0.003, "Mn2": 0.023, "Sb": -0.004}}}, "structure": {"cell": {"a": 4.338, "c": 20.978}, "sites": [["Ba", "4e", 0, 0, 0.4176], ["Mn", "2a", 0, 0, 0], ["Mn", "4d", 0, 0.5, 0.25], ["Sb", "4e", 0, 0, 0.1706], ["O", "4c", 0, 0.5, 0]], "relaxed_in": "r²SCAN", "starting_structure": "a calculated one from the Materials Project"}, "measured": ["The measured direction of the moments is along c, for Mn in the MnSb₄ layers, at 6 K, by neutron diffraction, on a single crystal (Zhang et al., arXiv:1901.01320, 2019).", "A measured direction is that of the real order, which may not be the calculated one, and can change with temperature."], "ground_state": {"method": "r²SCAN", "program": "dft", "energy_above_hull_meV_per_atom": 7, "magnetic_order": "antiferromagnetic"}, "notes_on_the_results": {"notes": ["In the calculated order, spins are opposed in all of the Mn2–Mn2 pairs at 3.07 Å and in none of the Mn1–Mn1 pairs at 4.34 Å. An element's sites are numbered as they come in the structure. The real crystal's pattern can be another.", "Spin–orbit coupling is added to the collinear state by second variation. In r²SCAN the spin moments within atomic spheres are Mn1 ±4.09, Mn2 ±4.10, O ±0.08 μB.", "The easiest direction is c. Spins along a cost 0.212 meV per magnetic atom more, and along b, the hardest, 0.262. The barrier between the first two is K = 0.52 MJ/m³. The order has less symmetry than the crystal, and these directions are for one of its domains.", "In meV per magnetic atom, the energy along a less that along c is made of +0.210 from spin–orbit coupling in second variation with smearing, −0.002 from removing the smearing and +0.004 from the dipolar fields between the atoms (without a sample's shape). Half the change in each element's spin–orbit energy is Ba +0.000, Mn +0.076, Sb +0.121, O +0.006. That splits what two elements cause together equally between them, and would add up to the first part if second order were exact.", "Orbital moments are means over a site's atoms, projected on orthogonalised (Löwdin) atomic orbitals, in second variation, and positive where parallel to the atom's spin.", "The dipolar part is summed over the spin density of the run without spin–orbit coupling. It leaves out each atom's field on itself, taking an atom to be all the points that lie nearest to it. With touching spheres as the atoms, it would be +0.014 meV per magnetic atom, in place of +0.004.", "In its projected form, r²SCAN sees the spin density only along the direction that is being tested, so a tilt of the spins away from that direction has no exchange field.", "The finest k-mesh has 784 points. The directions' energies are summed on it by tetrahedra, which have no smearing but converge more slowly with the k-mesh. The density, the spin and orbital moments and the elements' shares have a Gaussian smearing of 0.1 eV. The PAW data and the cutoff, of 594 eV, are the defaults of the DFT code.", "The remaining notes are on the crystal's structure and ground state.", "In its magnetic order, a distortion shifts atoms by up to 0.01 Å, which is averaged out in the structure that is given.", "The ground state's bands, in r²SCAN, touch or overlap only slightly, and that functional can close a real gap."]}, "run_times": {"this_property": ["r²SCAN single point (18 atoms, 98 k-points, spin-polarised): 16 s on 8 vCPUs (Intel Xeon).", "NumPy and SciPy, dipolar sum over the spin density: 6 s on 8 vCPUs (Intel Xeon).", "r²SCAN single point with force-theorem magnetic anisotropy, continued from the converged state, 2 runs (18 atoms, 98 k-points, spin-polarised): 91 s and 5.1 min (784-point k-mesh for the non-self-consistent bands) on 8 vCPUs (Intel Xeon).", "Together these used 56 vCPU-minutes."]}}